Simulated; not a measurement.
{"formula": "Na2LaPrS4", "space_group": "P2/m", "property": "refractive index and optical absorption", "method": {"name": "r²SCAN+rVV10 by independent particles, moved to HSE06's gap, without excitons, local fields, phonons or spin–orbit coupling", "program": "our DFT code", "known_error": "We have no test with 4f electrons held in the core, and in our tests on 54 other crystals with direct gaps over 1.2 eV, it missed the refractive index measured below the gap by 3% on average."}, "notes": ["The 4f electrons of Pr are held in the core, so every transition from or to them is missing, and the real crystal can absorb light below these onsets. r²SCAN+rVV10 misplaces the f levels of La, so the transitions from or to them are unreliable.", "The onsets share the error of HSE06's gap. In our tests on six semiconductors with 4f electrons in the core, HSE06's gap was narrower than the measured one, mostly an edge of absorption, by 0.35 eV on average and by up to 0.6.", "The remaining notes are on the crystal's structure and ground state.", "Pr is calculated as trivalent, with its 4f electrons held in the core, so their moment and levels are left out. Its PAW file is pslibrary's, regenerated with an added f projector that was set by agreement with VASP.", "The gap in r²SCAN+rVV10 is usually too narrow, but the 4f levels that are left out, above all Pr's and Tb's, can really lie inside a wide gap, and make the real one narrower still."], "values": {"refractive_index_at_long_wavelengths": 2.25, "electronic_permittivity": 5.04, "refractive_index_at_589_nm": 2.37, "refractive_index_at_589_nm_by_polarisation": {"perpendicular to the bc plane": 2.27, "along c": 2.41, "along b": 2.41}, "birefringence_at_long_wavelengths": 0.121, "birefringence_at_589_nm": 0.146, "abbe_number": 13, "onset_of_direct_absorption_at_1_per_μm_eV": 3.62, "onset_above_band_gap_eV": 0.47, "onset_of_direct_absorption_at_10_per_μm_eV": 3.71, "direct_absorption_at_589_nm_per_μm": 0, "efficiency_of_an_ideal_solar_cell_0.5_μm_thick_by_direct_absorption_percent": 1.0}, "structure": {"cell": {"a": 7.001, "b": 4.175, "c": 7.231, "beta": 110.12}, "sites": [["Na", "1a", 0, 0, 0], ["Na", "1f", 0, 0.5, 0.5], ["La", "1e", 0.5, 0.5, 0], ["Pr", "1g", 0.5, 0, 0.5], ["S", "2m", 0.2606, 0, 0.7517], ["S", "2n", 0.2608, 0.5, 0.2555]], "relaxed_in": "r²SCAN+rVV10", "starting_structure": "a calculated one from the Alexandria database"}, "ground_state": {"method": "r²SCAN+rVV10", "program": "our DFT code", "energy_above_hull_meV_per_atom": 0, "magnetic_order_without_4f_moments": "none"}, "notes_on_the_results": {"notes": ["Every transition is moved up by 0.53 eV, which makes the least direct gap 3.18 eV, as in HSE06. The band gap in HSE06 is 3.14 eV, and without phonons nothing is absorbed between the two.", "The transition across r²SCAN+rVV10's least direct gap, at Γ, is weak: its Kane energy 2|p|²/m is 0.03 eV, as a mean over polarisations. The first transition at that point whose mean Kane energy is 1 eV or more lies 0.48 eV higher.", "Direct absorption that is under 1 per μm, but can still matter in a thick piece, begins at the least direct gap of 3.18 eV.", "The polarisations' onsets lie close together: their spread, from where one reaches 1 per μm to where all do, is 0.04 eV.", "Up to 10 eV, the mean ε₂, smoothed by 0.1 eV, has peaks of 6.3 at 4.4 eV and 9.4 at 7.0 eV.", "Sunlight (AM1.5G) offers 1.2 mA/cm² above the band gap of 3.14 eV, of which a film 500 nm thick on a mirror, with no reflection at its front, absorbs 0.4. With only the radiative loss of a perfect absorber with that gap, a film's efficiency would be 1.0%."]}, "run_times": {"this_property": ["Our DFT code, HSE06 single point with band energies (8 atoms, 48 k-points, bands at 6 k-points): 51 s on 16 vCPUs (Intel Xeon).", "Our DFT code, r²SCAN+rVV10 single point with independent-particle optics (8 atoms, 96 k-points, 48-point k-mesh for the optics, 86 bands, k·p interpolation between the k-points): 49 s on 4 vCPUs (Intel Xeon).", "Our DFT code, r²SCAN+rVV10 single point with independent-particle optics (8 atoms, 96 k-points, 1 k-point for the optics, 34 empty bands): 23 s on 4 vCPUs (Intel Xeon).", "Together these used 18 vCPU-minutes."]}}